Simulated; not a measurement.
{"formula": "RbBe2F5", "space_group": "C2", "property": "Pockels effect", "method": {"name": "r²SCAN perturbation theory for χ⁽²⁾, the Raman tensors, the Born charges and the vibrations at Γ, in a clamped cell at 0 K and at low optical frequency", "program": "The DFT code, with our own scripts for combining those by Veithen, Gonze and Ghosez's formula", "known_error": "In our tests on ten bulk crystals with gaps over 1.5 eV in r²SCAN, a main entry was typically 16% from the measured one and 0.6 to 1.3 times it, but three or four times off against films of AlN and GaN, and other entries were rougher."}, "notes": ["r is in Voigt's notation, with x along a, y along b and z normal to both. Symmetry gives the entries that aren't listed, and all change sign in the inverted crystal.", "Each largest value is over all polarisations of the light and directions of the field. The field's sense, which isn't given, is the one that makes r positive, and its parts' signs follow that.", "A field E changes the refractive index n by −n³rE/2.", "The electrons' and the ions' parts are given for the six largest entries only.", "The remaining notes are on the crystal's structure and ground state.", "The gap of a halide in r²SCAN is typically 25 to 35% too narrow, by our tests."], "values": {"largest_r_pm_per_V": 0.59, "largest_n3r_pm_per_V": 1.46, "largest_n3r_over_the_permittivity_along_the_field_pm_per_V": 0.32, "of_the_largest_r": {"light_polarised": "at θ = 47° from z and φ = 115° from x", "field": "at θ = 21° from z and φ = 120° from x", "electrons_part_pm_per_V": 0.06, "ions_part_pm_per_V": 0.53, "clamped_permittivity_along_the_field": 4.55, "vibrations_that_give_most": [{"frequency_cm-1": 87, "part_pm_per_V": 0.39, "kinetic_energy": "57% on Rb and 38% on F"}, {"frequency_cm-1": 58, "part_pm_per_V": 0.1, "kinetic_energy": "76% on F and 20% on Rb"}]}, "r_pm_per_V": {"r43": 0.49, "r32": 0.3, "r63": -0.26, "r52": -0.2, "r12": -0.16, "r41": -0.14, "r22": -0.06, "r61": -0.05}, "electrons_parts_pm_per_V": {"r43": 0.06, "r32": 0.06, "r63": -0.02, "r52": -0.02, "r12": -0.1, "r41": -0.02}, "ions_parts_pm_per_V": {"r43": 0.43, "r32": 0.24, "r63": -0.24, "r52": -0.18, "r12": -0.06, "r41": -0.11}, "refractive_indices_for_light_polarised": {"at θ = 1° from z and φ = 0° from x": 1.354, "along b": 1.356, "at θ = 89° from z and φ = 180° from x": 1.36}}, "measured": ["Measured on RbBe2F5 (phase not stated): refractive index 1.332 (mean index)."], "structure": {"cell": {"a": 8.184, "b": 4.474, "c": 6.157, "beta": 94.76}, "sites": [["Rb", "2a", 0, 0, 0], ["Be", "4c", 0.1657, 0.5839, 0.5885], ["F", "2b", 0, 0.7378, 0.5], ["F", "4c", 0.1622, 0.4804, 0.8179], ["F", "4c", 0.1967, 0.3265, 0.4248]], "relaxed_in": "r²SCAN", "starting_structure": "a calculated one from the Materials Project"}, "ground_state": {"method": "r²SCAN", "program": "dft", "energy_above_hull_meV_per_atom": 0, "magnetic_order": "none"}, "notes_on_the_results": {"notes": ["The electrons' response keeps r²SCAN's own gap, which is about 8.2 eV on its k-mesh, though a mesh can miss the band edges. The cell is clamped, as above its acoustic resonances, so the part that a piezoelectric strain adds is left out.", "An assumed error of 0.06 eV/Å² in the force constants could change the largest r by about 0.06 pm/V.", "The product n³r is largest for about the same light and field as r.", "The ratio of n³r to the clamped permittivity along the field is largest for about the same light and field as r.", "The remaining notes are on the crystal's structure and ground state.", "The crystal's relaxation began in space group P1 with 8 atoms in the primitive cell, and ended within 0.03 Å of the higher symmetry of space group C2."]}, "run_times": {"this_property": ["r²SCAN DFPT Raman tensors and χ⁽²⁾ with their ground state (8 atoms, 48 k-points): 3.4 min on 16 vCPUs (Intel Xeon).", "r²SCAN DFPT Γ-point phonons, permittivity and Born charges with their ground state (8 atoms, 90 k-points, further k-points of its own for the field's response): 18 s on 16 vCPUs (AMD EPYC).", "Together these used 59 vCPU-minutes."]}}